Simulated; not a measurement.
{"series": "Capture at the levels of Ge_Al–v_Al in wurtzite AlN", "what_changes": "the charge", "about": "These values are gathered from the members' own records, and the series may have further members that aren't given here. A pair of members is compared in the methods that have both. The methods disagree on it if two put it in opposite orders, each by more than any stated margin, and it's otherwise too close to tell if one is within that margin. Signs are counted likewise. A percentage is null where the mean size is within the margin. Agreement between methods doesn't show that they're right.", "quantities": [{"quantity": "the level above the valence band, in eV", "methods_and_checks": ["DFT, in supercells of 120 to 224 sites, with the screened hybrid HSE06, r²SCAN with 1/ε∞ of exact exchange (DD-r²SCAN), the middle-range hybrid HISS and plain r²SCAN. Each has its own band edges and its own curves, along the line between the two charges' minima. A small v is a vacancy. HSE06's levels passed their lab check, missing 55 measured ones, mostly in Si, Ge and GaN, by 0.13 eV on average (10% of the gap), while HISS's and r²SCAN's failed it. HSE06's differences within a host missed by 0.14 eV, nearly their own mean size, its only three in oxides were about 0.4 eV too shallow, and no gate oxide or silicon nitride was checked."], "members": [{"member": "(+2/+1)", "note": "Its own record has further notes. It's outside the gap in r²SCAN.", "HSE06": 0.24, "DD-r²SCAN": 0.8, "HISS": 0.76, "r²SCAN": -0.34}, {"member": "(+1/0)", "note": "Its own record has further notes.", "HSE06": 1.39, "HISS": 1.94, "r²SCAN": 0.82}, {"member": "(0/-1)", "note": "Its own record has further notes.", "HSE06": 1.99, "DD-r²SCAN": 2.56, "HISS": 2.5, "r²SCAN": 1.51}, {"member": "(-1/-2)", "note": "Its own record has further notes.", "HSE06": 2.37, "DD-r²SCAN": 2.95, "HISS": 2.9, "r²SCAN": 1.9}]}, {"quantity": "the mean of the two charges' relaxation energies, in eV", "methods_and_checks": ["DFT, in supercells of 120 to 224 sites, with the screened hybrid HSE06, r²SCAN with 1/ε∞ of exact exchange (DD-r²SCAN), the middle-range hybrid HISS and plain r²SCAN. Each has its own band edges and its own curves, along the line between the two charges' minima. A small v is a vacancy. These missed their lab check: 20 in HSE06, mostly in GaN, were too large by 0.17 eV on average (53% of their mean), as an offset and not a factor, though changes within a host were good to 28%."], "members": [{"member": "(+2/+1)", "note": "Its own record has further notes. In HSE06, DD-r²SCAN, HISS and r²SCAN Ge_Al–v_Al(+1) changes its electronic state on the way to the conduction band, probably as its remaining hole hops to the carrier's atom.", "HSE06": 0.65, "DD-r²SCAN": 0.76, "HISS": 0.85}, {"member": "(+1/0)", "note": "Its own record has further notes.", "HSE06": 0.59, "DD-r²SCAN": 0.72, "HISS": 0.82, "r²SCAN": 0.43}, {"member": "(0/-1)", "note": "Its own record has further notes.", "HSE06": 0.64, "DD-r²SCAN": 0.78, "HISS": 0.88, "r²SCAN": 0.51}, {"member": "(-1/-2)", "note": "Its own record has further notes.", "HSE06": 0.76, "DD-r²SCAN": 0.86, "r²SCAN": 0.58}]}, {"quantity": "the classical barrier to capturing a hole, in eV, where the level is in the gap and the curves give one under 2.5", "methods_and_checks": ["DFT, in supercells of 120 to 224 sites, with the screened hybrid HSE06, r²SCAN with 1/ε∞ of exact exchange (DD-r²SCAN), the middle-range hybrid HISS and plain r²SCAN. Each has its own band edges and its own curves, along the line between the two charges' minima. A small v is a vacancy. These missed their lab check: half of 16 in HSE06 were 0.12 to 2.3 eV where the measured activation energy is under 0.09, so a high one doesn't show that the real capture is slow."], "members": [{"member": "(+2/+1)", "note": "Its own record has further notes.", "HSE06": 0.07, "DD-r²SCAN": 0.0, "HISS": 0.0}, {"member": "(+1/0)", "note": "Its own record has further notes. HSE06's, DD-r²SCAN's and HISS's rest on an extended curve.", "r²SCAN": 0.08}, {"member": "(0/-1)", "note": "Its own record has further notes. HSE06's, DD-r²SCAN's, HISS's and r²SCAN's rest on an extended curve."}, {"member": "(-1/-2)", "note": "Its own record has further notes. HSE06's is 0.9 to 2.0, by where the extension begins. DD-r²SCAN's, HISS's and r²SCAN's rest on an extended curve. In HSE06 the range of the hole's barrier includes an extension from a point at which two orbitals seem to mix, which tends to be too high."}]}]}